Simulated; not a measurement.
{"formula": "Ba2RuH6", "space_group": "Fm-3m", "property": "phonon spectrum", "method": {"name": "harmonic phonons by finite displacements in r²SCAN", "program": "The DFT code for the forces and phonopy 4.13 for the interpolation, with our own scripts for the force constants and sums", "known_error": "In our tests of r²SCAN on insulators without moments, the highest optical frequency at Γ, without any longitudinal shift, was typically 1.3% from the measured one (91 crystals) and the entropy at 298 K 1.2% (62), with nine in ten within about 6 and 4%, but one soft polar mode was 30% too low."}, "notes": ["The force constants are from frozen waves at 8 distinct wavevectors, on a superlattice that is at least 22 Å across.", "The LO–TO splitting is from Born charges and ε∞ found by perturbation theory with r²SCAN.", "The sums over the modes are given whether or not the crystal survives to each temperature, and leave out anharmonicity and thermal expansion.", "An instability between the calculated wavevectors could be missed, as could a weak one to a uniform strain.", "The Debye temperature is that of a Debye spectrum with the same mean frequency, and can lie far from the usual one, which rests on the sound waves.", "The dispersion's lines are in the reciprocal axes of the conventional cell, and run from Γ up to the wave that doubles the primitive cell. At ζ = 0 the longitudinal modes have their shift for that direction.", "The remaining notes are on the crystal's structure and ground state.", "The gap in r²SCAN is typically 20 to 30% too narrow, by our tests."], "structure": {"cell": {"a": 8.031}, "sites": [["Ba", "8c", 0.25, 0.25, 0.25], ["Ru", "4a", 0, 0, 0], ["H", "24e", 0.2151, 0, 0]], "relaxed_in": "r²SCAN", "starting_structure": "a calculated one from the Materials Project"}, "values": {"has_imaginary_modes": false, "highest_frequency_cm-1": 1723, "optical_frequencies_at_gamma_cm-1": [100, 100, 100, 132, 132, 132, 510, 510, 510, 781, 781, 781, 805, 805, 805, 841, 841, 841, 1405, 1405, 1405, 1691, 1691, 1723], "frequencies_at_zone_boundary_cm-1": {"L": [63, 63, 89, 89, 96, 112, 129, 129, 163, 516, 532, 532, 779, 779, 804, 806, 806, 811, 836, 836, 842, 1373, 1373, 1485, 1695, 1695, 1719], "X": [64, 64, 65, 95, 95, 129, 129, 134, 170, 530, 530, 535, 781, 781, 806, 806, 807, 807, 837, 837, 838, 1395, 1395, 1418, 1687, 1709, 1722]}, "dispersion_cm-1": {"(ζ, 0, 0)": {"ζ = 0": [0, 0, 0, 100, 100, 100, 132, 132, 202, 510, 510, 510, 781, 781, 781, 805, 805, 805, 841, 841, 843, 1405, 1405, 1467, 1691, 1691, 1723], "ζ = 1/2": [40, 40, 82, 85, 101, 101, 130, 130, 193, 520, 520, 523, 781, 781, 794, 805, 805, 806, 839, 839, 841, 1400, 1400, 1446, 1689, 1701, 1722], "ζ = 1": [64, 64, 65, 95, 95, 129, 129, 134, 170, 530, 530, 535, 781, 781, 806, 806, 807, 807, 837, 837, 838, 1395, 1395, 1418, 1687, 1709, 1722]}, "(ζ, ζ, 0)": {"ζ = 0": [0, 0, 0, 100, 100, 100, 132, 132, 202, 510, 510, 510, 781, 781, 781, 805, 805, 805, 841, 841, 843, 1405, 1405, 1467, 1691, 1691, 1723], "ζ = 1/2": [55, 67, 84, 89, 97, 109, 130, 136, 168, 521, 527, 532, 779, 790, 797, 805, 806, 807, 836, 838, 841, 1373, 1403, 1457, 1695, 1698, 1720], "ζ = 1": [64, 64, 65, 95, 95, 129, 129, 134, 170, 530, 530, 535, 781, 781, 806, 806, 807, 807, 837, 837, 838, 1395, 1395, 1418, 1687, 1709, 1722]}, "(ζ, ζ, ζ)": {"ζ = 0": [0, 0, 0, 100, 100, 100, 132, 132, 202, 510, 510, 510, 781, 781, 781, 805, 805, 805, 841, 841, 843, 1405, 1405, 1467, 1691, 1691, 1723], "ζ = 1/4": [40, 40, 66, 97, 97, 101, 131, 131, 188, 513, 521, 521, 780, 780, 796, 804, 806, 806, 839, 839, 843, 1389, 1389, 1476, 1693, 1693, 1721], "ζ = 1/2": [63, 63, 89, 89, 96, 112, 129, 129, 163, 516, 532, 532, 779, 779, 804, 806, 806, 811, 836, 836, 842, 1373, 1373, 1485, 1695, 1695, 1719]}}, "density_of_states": {"bin_width_cm-1": 100, "percent_of_modes": [16, 17, 0, 0, 0, 11, 0, 9, 24, 0, 0, 0, 0, 6, 5, 0, 5, 6]}, "mean_frequency_cm-1": 709, "mean_frequency_by_element_cm-1": {"Ba": 90, "Ru": 166, "H": 1006}, "debye_temperature_of_the_mean_frequency_K": 1361, "widest_gap_cm-1": 530, "branch_groups": [{"branches": 9, "range_cm-1": [0, 202], "kinetic_energy_percent": {"Ba": 67, "Ru": 32}}, {"branches": 3, "range_cm-1": [510, 535], "kinetic_energy_percent": {"H": 100}}, {"branches": 6, "range_cm-1": [779, 811], "kinetic_energy_percent": {"H": 100}}, {"branches": 3, "range_cm-1": [836, 843], "kinetic_energy_percent": {"H": 98}}, {"branches": 3, "range_cm-1": [1373, 1485], "kinetic_energy_percent": {"H": 98}}, {"branches": 2, "range_cm-1": [1687, 1709], "kinetic_energy_percent": {"H": 100}}, {"branches": 1, "range_cm-1": [1719, 1723], "kinetic_energy_percent": {"H": 100}}], "zero_point_energy_meV_per_atom": 131.9, "vibrational_free_energy_meV_per_atom": {"50 K": 132, "100 K": 129, "200 K": 119, "298 K": 105, "600 K": 35, "1000 K": -102}, "vibrational_entropy_J_per_K_mol_atoms": {"50 K": 2.4, "100 K": 6.4, "200 K": 12.0, "298 K": 16.5, "600 K": 27.5, "1000 K": 38.0}, "isochoric_heat_capacity_J_per_K_mol_atoms": {"50 K": 4.3, "100 K": 6.9, "200 K": 9.7, "298 K": 12.6, "600 K": 18.8, "1000 K": 22.1}, "isochoric_specific_heat_at_298_K_J_per_g_K": 0.298, "mean_on_site_force_constant_N_per_m": {"Ba": 76, "Ru": 390, "H": 70}, "rms_displacement_along_one_axis_at_298_K_Å": {"Ba": 0.101, "Ru": 0.086, "H": 0.164}, "rms_displacement_along_one_axis_at_0_K_Å": {"Ba": 0.039, "Ru": 0.038, "H": 0.142}}, "ground_state": {"method": "r²SCAN", "program": "dft", "energy_above_hull_meV_per_atom": 0, "magnetic_order": "none"}, "notes_on_the_results": {"notes": ["The optical frequencies at Γ are without the shift of the longitudinal modes, which takes none above the highest.", "The zone's boundary is listed only where a wave doubles the cell. The softest mode there has 72% of its kinetic energy on Ba and 27% on Ru, and moves the atoms mostly across the wavevector."]}, "run_times": {"this_property": ["r²SCAN single point, 5 runs (9 atoms, 256 k-points): 5 to 18 s each on 4 vCPUs (AMD EPYC), summing to 71 s.", "r²SCAN single point, 31 runs: from 10 s (18 atoms, 128 k-points) to 25 s (36 atoms, 64 k-points) on 16 vCPUs, summing to 9.5 min.", "r²SCAN DFPT permittivity and Born charges with their ground state (9 atoms, 5×5×5 k-mesh, further k-points of its own for the field's response): 11 s on 4 vCPUs (AMD EPYC).", "phonopy, phonon spectrum and thermal properties from given force constants (9 atoms): 3 s on 4 vCPUs (AMD EPYC).", "phonopy, phonon density of states from given force constants (9 atoms): 3 s on 4 vCPUs (AMD EPYC).", "phonopy, phonon dispersion from given force constants (9 atoms): 2 s on 4 vCPUs (AMD EPYC).", "Together these used 2.6 vCPU-hours."]}}